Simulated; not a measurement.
{"formula": "Sr2CdTeO6", "space_group": "P2_1/c", "property": "dielectric response", "method": {"name": "r²SCAN perturbation theory, at 0 K", "program": "dft", "known_error": "In our tests against measurements, in r²SCAN, electronic permittivities of main-group and closed-shell compounds were typically 4% too high (65 crystals), and static ones under 20 were 4% off (85, mostly measured at room temperature)."}, "notes": ["The indices and the reflectance, at normal incidence, hold well below the gap and above the vibrations, and the polarisability is by Clausius and Mossotti's relation. A single permittivity is a mean over directions, and the single index and the reflectance follow from the mean electronic permittivity. The principal indices are listed lowest first, and the birefringence is their spread.", "Tensors have x along a and y in the plane of a and b, and a Born tensor is that of the atom at its site's listed position, with a row for each direction of the field. An element's sites are numbered in the structure's order.", "The listed frequencies are harmonic, at Γ and transverse, with each degenerate set given once. Stability away from Γ wasn't calculated.", "The values leave out spin–orbit coupling.", "The remaining notes are on the crystal's structure and ground state.", "The gap in r²SCAN is typically 20 to 30% too narrow, by our tests."], "structure": {"cell": {"a": 5.77, "b": 5.847, "c": 10.006, "beta": 125.3}, "sites": [["Sr", "4e", 0.2409, 0.0397, 0.7494], ["Cd", "2a", 0, 0, 0], ["Te", "2d", 0.5, 0, 0.5], ["O", "4e", 0.1927, 0.1903, 0.4613], ["O", "4e", 0.2685, 0.7318, 0.4544], ["O", "4e", 0.351, 0.0253, 0.2711]], "relaxed_in": "r²SCAN", "starting_structure": "a calculated one from the Open Quantum Materials Database"}, "values": {"static_permittivity": 13.7, "electronic_permittivity": 3.85, "ionic_permittivity": 9.88, "refractive_index": 1.96, "principal_refractive_indices": [1.958, 1.963, 1.966], "birefringence": 0.008, "reflectance_below_the_gap": 0.106, "electronic_polarisability_Å3_per_formula_unit": 16.0, "static_permittivity_tensor": [[13.0, 0, 0], [0, 13.6, 0], [0, 0, 14.5]], "electronic_permittivity_tensor": [[3.86, 0, 0.01], [0, 3.85, 0], [0.01, 0, 3.84]], "born_charges_e": [{"site": "Sr", "mean": 2.5, "tensor": [[2.54, 0.11, 0.05], [0.15, 2.5, 0.01], [-0.03, 0.05, 2.45]]}, {"site": "Cd", "mean": 2.63, "tensor": [[2.61, 0.11, -0.16], [-0.08, 2.64, 0.03], [0.13, 0.05, 2.63]]}, {"site": "Te", "mean": 4.98, "tensor": [[4.96, 0.28, 0.44], [-0.21, 4.98, -0.04], [-0.33, -0.14, 4.99]]}, {"site": "O1", "mean": -2.1, "tensor": [[-2.42, 0.48, -0.16], [0.58, -2.14, 0.08], [-0.08, 0.04, -1.73]]}, {"site": "O2", "mean": -2.1, "tensor": [[-2.08, -0.56, -0.21], [-0.5, -2.5, -0.24], [-0.1, -0.19, -1.73]]}, {"site": "O3", "mean": -2.1, "tensor": [[-1.84, 0.04, 0.18], [0.1, -1.67, 0.09], [0.31, 0.12, -2.8]]}], "infrared_active_frequencies_cm-1": [87, 101, 102, 107, 119, 122, 136, 144, 147, 166, 168, 173, 190, 199, 199, 262, 277, 281, 291, 328, 334, 364, 377, 388, 401, 411, 459, 621, 622, 634, 634, 636, 641], "permittivity_that_each_adds": [0.1, 0.04, 0.26, 0.46, 0.02, 0.01, 0.77, 0.1, 0.02, 1.48, 1.54, 1.66, 0.22, 0.15, 0.24, 0.0, 0.0, 0.01, 0.0, 0.01, 0.06, 0.63, 0.56, 0.71, 0.05, 0.02, 0.02, 0.27, 0.03, 0.24, 0.01, 0.2, 0.0], "other_optical_frequencies_cm-1": [102, 107, 115, 128, 142, 147, 154, 168, 177, 190, 246, 248, 369, 394, 413, 422, 424, 446, 544, 549, 550, 681, 699, 711], "highest_polar_longitudinal_frequency_cm-1": 716}, "ground_state": {"method": "r²SCAN", "program": "dft", "energy_above_hull_meV_per_atom": 0, "magnetic_order": "none"}, "notes_on_the_results": {"notes": ["Of the 9.88 that the ions add to the mean permittivity, 1.66 comes from the vibration at 173 cm⁻¹ (kinetic energy 37% Cd, 30% O and 25% Te), 1.54 from that at 168 cm⁻¹ (34% O, 33% Te, 17% Cd and 15% Sr) and 1.48 from that at 166 cm⁻¹ (47% Cd, 27% O, 14% Te and 12% Sr). The lowest vibration that adds 0.1 or more is at 102 cm⁻¹ (50% Cd and 42% Sr), and adds 0.26. The polar vibrations' mean frequency, weighted by what each adds and taken over inverse squares, is 177 cm⁻¹.", "The lowest optical vibration's kinetic energy is 53% Sr, 23% Te and 16% O, and the highest one's 100% O.", "The structure's symmetry forbids piezoelectricity."]}, "run_times": {"this_property": ["r²SCAN DFPT Γ-point phonons, permittivity and Born charges with their ground state (20 atoms, 60 k-points, further k-points of its own for the field's response): 74 s on 16 vCPUs (AMD EPYC)."]}}